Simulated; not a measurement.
{"formula": "CsYCdSe3", "space_group": "Cmcm", "property": "the gap and the moments in a hybrid functional", "method": {"name": "a hybrid functional, starting from the crystal as relaxed in r²SCAN+rVV10", "program": "dft", "settings": {"hybrid": "PBE0"}, "run_in": "PBE0", "as_run": ["The DFT code calculated the crystal as relaxed in r²SCAN+rVV10, with no atom moved, in PBE0, which has 25% exact exchange at every range, with the rest of exchange and correlation from PBE."], "in_general": "Bands and any moments are made self-consistent in the hybrid from the ground state's magnetic order, with atoms held and without spin–orbit coupling. The less a crystal screens, the more exact exchange it needs. In our tests against 125 nonmagnetic solids' measured gaps, HSE06 was mostly nearer where PBE0 gave under 5 eV, which averaged 0.5 too wide. PBE0 was nearer above. Beyond 6.5 eV both fell short. The DFT code gives the levels and the moments, and our own scripts find the band edges among them."}, "notes": ["The DFT code calculated the crystal as relaxed in r²SCAN+rVV10, with no atom moved, in PBE0, which has 25% exact exchange at every range, with the rest of exchange and correlation from PBE."], "values": {"band_gap_by_PBE0_in_eV": 3.8}, "structure": {"cell": {"a": 4.247, "b": 15.82, "c": 11.094}, "sites": [["Cs", "4c", 0, 0.2571, 0.25], ["Y", "4a", 0, 0, 0], ["Cd", "4c", 0, 0.5431, 0.25], ["Se", "4c", 0, 0.9407, 0.25], ["Se", "8f", 0, 0.379, 0.5444]], "relaxed_in": "r²SCAN+rVV10", "starting_structure": "a measured one from the Crystallography Open Database"}, "notes_on_the_results": {"notes": ["Band gap (PBE0): 3.80 eV, direct, at Γ. r²SCAN+rVV10's own gap is 2.66 eV, from Γ to the zone-boundary point k = (0, 1, 0), and its least direct gap is 2.68 eV. Here k is in the reciprocal axes of the conventional cell."]}, "run_times": {"this_calculation": ["PBE0 single point with band energies (12 atoms, 24 k-points, bands at 3 k-points): 21 s on 16 vCPUs (AMD EPYC)."]}}